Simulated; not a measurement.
{"formula": "RuPt2", "space_group": "Cmcm", "property": "Mössbauer parameters", "of": {"nucleus": "99Ru"}, "method": {"name": "r²SCAN", "program": "dft", "known_error": "In our tests its isomer shifts missed 11 measured ones by 0.06 mm/s on average, of a range of 1.9."}, "notes": ["The parameters are for atoms at rest. Velocities are for the γ ray of 89.4 keV. The coupling is eQVzz, for the excited level's tabulated quadrupole moment Q of +231 mb (Stone, IAEA, INDC(NDS)-0833, 2021).", "The hyperfine field rests on the calculated magnetic order, leaves out its orbital and dipolar parts, which can be as large, and isn't given as a value. In our tests on two oxides, with parallel spins, it was 0.9 and 2.9 times the measured one.", "The isomer shift is against Ru metal, from the density at the nucleus by a straight line that is fitted to the measured shifts of 11 sites. Four of those are complex ions, which we calculated in salts of our own choice. We haven't compared this nucleus's calculated couplings with measured ones.", "Spin–orbit coupling is left out, which can move the gradients at and beside Pt. In our tests it moved some heavy elements' by next to nothing, and Bi's in Bi₂Se₃ by over half.", "The gradients are those of the magnetic state, whose order, uneven filling of the orbitals or slight distortion can give a site a gradient or an asymmetry that the structure's symmetry forbids.", "The remaining notes are on the crystal's structure and ground state.", "The magnetic orders were compared without spin–orbit coupling, which is strong on Ru, and can change which is lowest."], "caution": "The crystal's structure or ground state is in some doubt; see the notes after the results.", "values": {"sites": {"Ru": {"isomer_shift_mm_per_s": -0.33, "quadrupole_coupling_mm_per_s": -0.1, "Vzz_1e21_V_per_m2": -1.23, "asymmetry": 0.71, "Vzz_axis": "along c", "contact_hyperfine_field_T": null}}}, "structure": {"cell": {"a": 3.885, "b": 11.714, "c": 3.886}, "sites": [["Ru", "4c", 0, 0.078, 0.25], ["Pt", "4c", 0, 0.4197, 0.25], ["Pt", "4c", 0, 0.7484, 0.25]], "relaxed_in": "r²SCAN", "starting_structure": "a calculated one from the Alexandria database"}, "ground_state": {"method": "r²SCAN", "program": "dft", "energy_above_hull_meV_per_atom": 43, "magnetic_order": "antiferromagnetic"}, "notes_on_the_results": {"notes": ["At Ru the calculation gives a contact hyperfine field of size 17.4 T.", "By Löwdin's projections, Ru's d orbitals hold 7.19 electrons, and dxy + dx²−y² − (dxz + dyz)/2 − dz² is −0.05, with z along the axis of Vzz. These counts move charge from anions to cations, so they compare only between sites with like neighbours, and to about 0.03 electron. A positive imbalance makes Vzz more positive, but uneven p orbitals, which aren't counted, often outweigh it.", "The remaining notes are on the crystal's structure and ground state.", "Another structure of this formula, one from Alexandria in space group I4/mmm, lies 15 meV per atom below the crystal.", "Only some starts reach its moments, and DFT often gives such a metal moments that the real one lacks, so this one's may not be real."]}, "run_times": {"this_property": ["r²SCAN single point with electric field gradients, 2 runs (12 atoms, spin-polarised): 42 s (480 k-points) and 67 s (1,008 k-points) on 16 vCPUs.", "r²SCAN single point (12 atoms, 640 k-points, spin-polarised): 1.8 min on 16 vCPUs (Intel Xeon).", "Together these used 57 vCPU-minutes."]}}